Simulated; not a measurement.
{"series": "Guests in place of Ni at the coincidence interface of NiAl(110) with two sheets of graphene", "what_changes": "the guest", "about": "These values are gathered from the members' own records, and the series may have further members that aren't given here. A pair of members is compared in the methods that have both. The methods disagree on it if two put it in opposite orders, each by more than any stated margin, and it's otherwise too close to tell if one is within that margin. Signs are counted likewise. A percentage is null where the mean size is within the margin. Agreement between methods doesn't show that they're right.", "quantities": [{"quantity": "segregation energy, in eV: the guest's lowest form at the interface less its lowest in the bulk, so negative where it's bound", "methods_and_checks": [{"for": ["Al in place of Ni", "Si in place of Ni", "P in place of Ni", "S in place of Ni", "Cl in place of Ni", "Ti in place of Ni", "Mn in place of Ni", "Cu in place of Ni", "Ru in place of Ni"], "about": "r²SCAN+rVV10 relaxations, from a learned potential's search, with the other methods as single points on those structures, scaled to their own lattices. They're at 0 K, with one guest in a small periodic cell. A guest is kept to its named sort of site, in the bulk too, though it may prefer another. In our tests on 6 cases at interfaces, twice the area moved the lowest segregation energy by 0.04 eV on average (8% of the mean size, and at most 0.11 eV), and the change in the work of separation by 0.07 eV on average (8% of the mean size, and at most 0.18 eV). Harder searches on other potentials found a form over 0.05 eV lower, in the bulk or at the interface, in none of 20 random cases, and on the faces in 4 of 20. None of those tests had a compound wire or SiO2. Too few measurements could be compared to pass or fail our segregation energies at interfaces. Against the only one, a loosely measured enthalpy at Al's interface with Al₂O₃, r²SCAN bound the guest too weakly, by 57% of the measured size."}, {"for": ["W in place of Ni"], "about": "r²SCAN+rVV10 relaxations, from a learned potential's search, with the other methods as single points on those structures, scaled to their own lattices. They're at 0 K, with one guest in a small periodic cell. A guest is kept to its named sort of site, in the bulk too, though it may prefer another. In our tests on 6 cases at interfaces, twice the area moved the lowest segregation energy by 0.04 eV on average (8% of the mean size, and at most 0.11 eV), and the change in the work of separation by 0.07 eV on average (8% of the mean size, and at most 0.18 eV). Harder searches on other potentials found a form over 0.05 eV lower, in the bulk or at the interface, in none of 20 random cases, and on the faces in 4 of 20. None of those tests had a compound wire or SiO2. The perfect crystal's energy, from which a segregation energy counts, is corrected to a cell of 432 sites, by r²SCAN's change there, in every method. Too few measurements could be compared to pass or fail our segregation energies at interfaces. Against the only one, a loosely measured enthalpy at Al's interface with Al₂O₃, r²SCAN bound the guest too weakly, by 57% of the measured size."}], "members": [{"member": "Al in place of Ni", "r²SCAN+rVV10": -1.27, "rev-vdW-DF2": -1.25, "RPBE+D4": -1.16}, {"member": "Si in place of Ni", "note": "A form at the interface that relaxed about 0.3 eV lower isn't counted, since in it the materials mixed.", "r²SCAN+rVV10": -1.43, "rev-vdW-DF2": -1.33, "RPBE+D4": -1.18}, {"member": "P in place of Ni", "r²SCAN+rVV10": -1.91, "rev-vdW-DF2": -1.72, "RPBE+D4": -1.5}, {"member": "S in place of Ni", "r²SCAN+rVV10": -3.09, "rev-vdW-DF2": -2.68, "RPBE+D4": -2.5}, {"member": "Cl in place of Ni", "r²SCAN+rVV10": -4.32, "rev-vdW-DF2": -3.72, "RPBE+D4": -3.83}, {"member": "Ti in place of Ni", "note": "In RPBE+D4, at the interface, the program questioned a state or an energy (dispersion_reference_change).", "r²SCAN+rVV10": -1.55, "rev-vdW-DF2": -1.29, "RPBE+D4": -1.51}, {"member": "Mn in place of Ni", "r²SCAN+rVV10": -0.65, "rev-vdW-DF2": -0.14, "RPBE+D4": -0.29}, {"member": "Cu in place of Ni", "r²SCAN+rVV10": -0.38, "rev-vdW-DF2": -0.38, "RPBE+D4": -0.31}, {"member": "Ru in place of Ni", "r²SCAN+rVV10": 0.09, "rev-vdW-DF2": 0.1, "RPBE+D4": 0.08}, {"member": "W in place of Ni", "r²SCAN+rVV10": -0.14, "rev-vdW-DF2": -0.04, "RPBE+D4": -0.14}], "agreement": {"margin": 0.05, "all methods": {"on_each_member's_sign": {"agree": 9, "disagree": 0, "too_close_to_tell": 1}, "on_each_pair's_order": {"agree": 40, "disagree": 1, "too_close_to_tell": 4}}, "rev-vdW-DF2 against r²SCAN+rVV10": {"on_each_member's_sign": {"agree": 9, "disagree": 0, "too_close_to_tell": 1}, "on_each_pair's_order": {"agree": 42, "disagree": 1, "too_close_to_tell": 2}, "mean_difference": 0.22, "mean_absolute_difference_as_percent_of_the_mean_size": 14.8, "mean_absolute_difference_in_changes_between_members_as_percent_of_their_mean_size": 16.1}, "RPBE+D4 against r²SCAN+rVV10": {"on_each_member's_sign": {"agree": 10, "disagree": 0}, "on_each_pair's_order": {"agree": 42, "disagree": 0, "too_close_to_tell": 3}, "mean_difference": 0.231, "mean_absolute_difference_as_percent_of_the_mean_size": 15.7, "mean_absolute_difference_in_changes_between_members_as_percent_of_their_mean_size": 16.5}}}, {"quantity": "change in the ideal work of separation, in eV for each guest, when the interface is parted into two free faces, with the guest on the face of the wire", "methods_and_checks": ["r²SCAN+rVV10 relaxations, from a learned potential's search, with the other methods as single points on those structures, scaled to their own lattices. They're at 0 K, with one guest in a small periodic cell. A guest is kept to its named sort of site, in the bulk too, though it may prefer another. In our tests on 6 cases at interfaces, twice the area moved the lowest segregation energy by 0.04 eV on average (8% of the mean size, and at most 0.11 eV), and the change in the work of separation by 0.07 eV on average (8% of the mean size, and at most 0.18 eV). Harder searches on other potentials found a form over 0.05 eV lower, in the bulk or at the interface, in none of 20 random cases, and on the faces in 4 of 20. None of those tests had a compound wire or SiO2. This sort missed its lab check, of the sign of a guest's effect on adhesion. With the guest in the lowest form that counted on either face, r²SCAN (in some cases r²SCAN+rVV10) had the right sign in 12 of 13 cases where it lowers a measured adhesion, and in 6 of 11 where it raises one (3 of 11 before we found values on oxides' faces unsound, and stopped counting them). With the guest kept on the wire's face those were 9 of 13 and 9 of 11. Most of the measurements are loose, and a bare face can be far more reactive than a real one."], "members": [{"member": "Al in place of Ni", "r²SCAN+rVV10": -0.03, "rev-vdW-DF2": 0.02, "RPBE+D4": 0.02}, {"member": "Si in place of Ni", "note": "A form at the interface that relaxed about 0.3 eV lower isn't counted, since in it the materials mixed.", "r²SCAN+rVV10": 0.0, "rev-vdW-DF2": 0.04, "RPBE+D4": 0.01}, {"member": "P in place of Ni", "r²SCAN+rVV10": -0.06, "rev-vdW-DF2": -0.03, "RPBE+D4": 0.07}, {"member": "S in place of Ni", "r²SCAN+rVV10": -0.41, "rev-vdW-DF2": -0.34, "RPBE+D4": -0.33}, {"member": "Cl in place of Ni", "r²SCAN+rVV10": -0.6, "rev-vdW-DF2": -0.54, "RPBE+D4": -0.55}, {"member": "Ti in place of Ni", "note": "In RPBE+D4, at the interface, the program questioned a state or an energy (dispersion_reference_change).", "r²SCAN+rVV10": 0.53, "rev-vdW-DF2": 0.55, "RPBE+D4": 0.39}, {"member": "Mn in place of Ni", "r²SCAN+rVV10": 0.01, "rev-vdW-DF2": 0.01, "RPBE+D4": 0.03}, {"member": "Cu in place of Ni", "r²SCAN+rVV10": 0.0, "rev-vdW-DF2": 0.0, "RPBE+D4": 0.02}, {"member": "Ru in place of Ni", "r²SCAN+rVV10": 0.0, "rev-vdW-DF2": 0.0, "RPBE+D4": 0.02}, {"member": "W in place of Ni", "r²SCAN+rVV10": 0.06, "rev-vdW-DF2": 0.05, "RPBE+D4": 0.17}], "agreement": {"margin": 0.05, "all methods": {"on_each_member's_sign": {"agree": 3, "disagree": 1, "too_close_to_tell": 6}, "on_each_pair's_order": {"agree": 25, "disagree": 1, "too_close_to_tell": 19}}, "rev-vdW-DF2 against r²SCAN+rVV10": {"on_each_member's_sign": {"agree": 3, "disagree": 0, "too_close_to_tell": 7}, "on_each_pair's_order": {"agree": 26, "disagree": 0, "too_close_to_tell": 19}, "mean_difference": 0.026, "mean_absolute_difference_as_percent_of_the_mean_size": 16.5, "mean_absolute_difference_in_changes_between_members_as_percent_of_their_mean_size": 10.9}, "RPBE+D4 against r²SCAN+rVV10": {"on_each_member's_sign": {"agree": 4, "disagree": 1, "too_close_to_tell": 5}, "on_each_pair's_order": {"agree": 29, "disagree": 1, "too_close_to_tell": 15}, "mean_difference": 0.035, "mean_absolute_difference_as_percent_of_the_mean_size": 37.1, "mean_absolute_difference_in_changes_between_members_as_percent_of_their_mean_size": 25.5}}}]}